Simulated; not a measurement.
{"title": "On GaF₃(01-12) with one added GaF₃ unit, one Ga atom takes 3 C₂H₅ in exchange for the surface's halide", "sort": "ligand exchange", "process": "A model of a step in thermal atomic layer etching. Materials and reagents are varied systematically, so this pair needn't be a known or workable etch.", "surface": "GaF₃(01-12) with one added GaF₃ unit. The reacting atom is the added Ga. It starts with 6 F as neighbours, of which 1 F is terminal.", "notation": "Each energy is that of its equation's right side less the left, so it's negative where energy is released. What isn't in square brackets is a gas.", "series": [{"series": "On fluorides and fluorinated surfaces, a metal atom takes 3 C₂H₅ in exchange for the surface's halide", "what_changes": "the surface", "here": "GaF₃(01-12) with one added GaF₃ unit"}, {"series": "On surfaces of GaF₃, a metal atom takes 3 C₂H₅ in exchange for the surface's halide", "what_changes": "the face or the site", "here": "GaF₃(01-12) with one added GaF₃ unit"}, {"series": "On GaF₃(01-12) with one added GaF₃ unit, one Ga atom takes 3 of an anionic ligand in exchange for the surface's halide", "what_changes": "the ligand", "here": "C₂H₅"}, {"series": "On GaF₃(01-12) with one added GaF₃ unit, one Ga atom takes one C₂H₅ after another", "what_changes": "their number", "here": 3}, {"series": "On fluorides and fluorinated surfaces, a metal atom takes as many C₂H₅ as its valence", "what_changes": "the surface", "here": "GaF₃(01-12) with one added GaF₃ unit"}], "method": {"slab": "The slab was cut from the crystal, at r²SCAN+rVV10's lattice, as a stoichiometric and nonpolar one whose ending the learned potential PET-MAD chose. Both its sides were relaxed in r²SCAN+rVV10 before its lowest atoms were held. One formula unit was then put on top, in the lowest place that the potential found, as a model of a rough surface. For this record DFT relaxed all but the 56 held atoms of the slab's 196 (Ga₄₉F₁₄₇), in a periodic cell of 14.21 by 14.21 Å at 86° (2.01 nm²) that is 32.5 Å high.", "dft": "Plane-wave PAW DFT in our DFT code, with a cutoff of 570 eV (around which the plane waves fade out), the Γ point alone, Gaussian smearing of 0.02 eV and a dipole correction. Each gas is one molecule in a box, at the same cutoff. Structures were converged on r²SCAN+rVV10's own forces, to 0.03 eV/Å unless a doubt says otherwise, by our optimiser, in which a learned potential only chooses the next point. Each energy is then a single point with a search for lower electronic states, magnetic ones included. The values in HSE06-D3(BJ), rev-vdW-DF2, RPBE and ωB97M-V are such single points on r²SCAN+rVV10's structures, and not those methods' own minima or saddles. RPBE has no dispersion term, so can put a state that dispersion binds, as it does a large adsorbed molecule, far too high.", "search": "Each changed surface was searched with the potential PET-MAD-S 1.6, learned from r²SCAN without spin, with D3(BJ) added, in 432 to 480 relaxations from random starts, short hot dynamics, ligands placed anew and hops of anions. Only forms in which every ligand is whole and bonded to the reacting atom, and no other metal atom has moved by over 1.6 Å, were counted. Those counts include a deeper search, from new starts and with more moves of anions, for the surface with 2 C₂H₅ on its Ga atom and 2 F fewer, the surface with 3 C₂H₅ on its Ga atom and 3 F fewer and the surface without its Ga atom and 3 F. The vacancy was also searched without the limit on moves, which gained 0.1 eV at most. Molecules' shapes and spins were searched with the learned potential OrbMol-v2. DFT relaxed the lowest one or few of each, and its own lowest is given. A lower form may exist.", "crystal": "The bulk crystal is GaF₃ in the space group R-3c, relaxed in r²SCAN+rVV10, with a 5×5×5 mesh of k-points."}, "known_errors": ["This sort missed our check against the temperatures at which chlorosilanes and TiCl₄ begin to etch fluoride powders, which tests only an order. Over 17 cases, the energy of an atom's whole removal from one flat face in r²SCAN+rVV10 put 28 of 38 like pairs (74%) in the measured order, where the mark was 75% and chance gives 50%. Those cases rest on seven slabs, and no other ligand or sort of surface was tested.", "A search with twice the effort and another seed led DFT to a form of one of the changed surfaces over 0.1 eV lower in 11 of 46 repeated cases (by up to 1.33 eV). Those repeats were made without any deeper search. On halides, slabs with 1.5 to 2.1 times the atoms changed 12 cases' energies by 0.076 eV on average (2.1% of their mean size), and by at most 0.22. VASP, on the same structures and where it found the same total moments, changed 26 cases' energies by 0.035 eV on average (1.3% of their mean size), and by at most 0.18. A finer k-mesh changed 24 cases' energies by 0.007 eV on average (0.2% of their mean size), and by at most 0.08.", "With two or more ligands on the atom, one search alone can miss a far lower form. ", "Molecules and crystals passed our check of the changes between like cases, against measured or tabulated enthalpies, which include the vibrations that these energies lack. r²SCAN+rVV10's mean errors, with their shares of the enthalpies' mean size, were 0.17 eV (5%) for 19 sublimations of halides, 0.10 eV (9%) for 13 gaseous dimers and adducts, 0.31 eV (33%) for 9 gas reactions that each exchange two to four F for Cl (half of it from InF₃ alone) and 0.33 eV (35%) for 4 reactions that form gaseous acetylacetonates. In the first two groups its values mostly lie above the enthalpies. On r²SCAN+rVV10's structures the four shares were 4, 8, 50 and 52% in HSE06-D3(BJ); 11, 10, 39 and 46% in rev-vdW-DF2; 43, 42, 41 and 53% in RPBE; 4, 5, 35 and 24% in ωB97M-V.", "Energies are electronic ones, extrapolated to no smearing, with no zero-point, thermal or entropy terms and no spin–orbit coupling. They hold for this slab and coverage, and the slab's size wasn't varied for this case.", "These are differences between minima. No barrier was calculated, nor any decomposition of the ligands, and each gas is the one written molecule, though some would condense or form larger ones."], "values": [{"quantity": "energy to take up the last ligand from its acid", "definition": "[the surface with 2 C₂H₅ on its Ga atom and 2 F fewer] + C₂H₆ → [the surface with 3 C₂H₅ on its Ga atom and 3 F fewer] + HF", "eV": {"r²SCAN+rVV10": 1.88, "HSE06-D3(BJ)": 1.75, "rev-vdW-DF2": 1.65, "RPBE": 2.12, "ωB97M-V": 1.8}, "agreement": "The 4 methods with dispersion agree on the sign, and span 0.23 eV, or 12% of r²SCAN+rVV10's value. RPBE, without dispersion, has the same sign as r²SCAN+rVV10."}, {"quantity": "energy for the atom to leave with its ligands", "definition": "[the surface with 3 C₂H₅ on its Ga atom and 3 F fewer] → [the surface without its Ga atom and 3 F] + Ga(C₂H₅)₃", "eV": {"r²SCAN+rVV10": 2.41, "HSE06-D3(BJ)": 2.2, "rev-vdW-DF2": 2.15, "RPBE": 0.67, "ωB97M-V": 2.34}, "agreement": "The 4 methods with dispersion agree on the sign, and span 0.26 eV, or 11% of r²SCAN+rVV10's value. RPBE, without dispersion, has the same sign as r²SCAN+rVV10."}, {"quantity": "energy for the atom to leave as its plain halide", "definition": "[the starting surface] → [the surface without its Ga atom and 3 F] + GaF₃", "eV": {"r²SCAN+rVV10": 3.0, "HSE06-D3(BJ)": 2.49, "rev-vdW-DF2": 2.16, "RPBE": 0.95, "ωB97M-V": 2.8}, "agreement": "The 4 methods with dispersion agree on the sign, and span 0.84 eV, or 28% of r²SCAN+rVV10's value. RPBE, without dispersion, has the same sign as r²SCAN+rVV10."}, {"quantity": "energy of the whole removal from this site", "definition": "[the starting surface] + 3 C₂H₆ → [the surface without its Ga atom and 3 F] + Ga(C₂H₅)₃ + 3 HF", "eV": {"r²SCAN+rVV10": 6.2, "HSE06-D3(BJ)": 5.38, "rev-vdW-DF2": 5.14, "RPBE": 4.11, "ωB97M-V": 5.8}, "agreement": "The 4 methods with dispersion agree on the sign, and span 1.06 eV, or 17% of r²SCAN+rVV10's value. RPBE, without dispersion, has the same sign as r²SCAN+rVV10."}, {"quantity": "energy of the whole removal from the bulk crystal", "definition": "[one Ga atom's share of the bulk crystal] + 3 C₂H₆ → Ga(C₂H₅)₃ + 3 HF", "eV": {"r²SCAN+rVV10": 6.13, "HSE06-D3(BJ)": 5.42, "rev-vdW-DF2": 5.2, "RPBE": 4.3, "ωB97M-V": 5.75}, "agreement": "The 4 methods with dispersion agree on the sign, and span 0.93 eV, or 15% of r²SCAN+rVV10's value. RPBE, without dispersion, has the same sign as r²SCAN+rVV10."}, {"quantity": "dimerisation energy of the product", "definition": "2 Ga(C₂H₅)₃ → (Ga(C₂H₅)₃)₂", "eV": {"r²SCAN+rVV10": -0.43, "HSE06-D3(BJ)": -0.3, "rev-vdW-DF2": -0.26, "RPBE": 0.54, "ωB97M-V": -0.35}, "agreement": "The 4 methods with dispersion agree on the sign, and span 0.17 eV, or 40% of r²SCAN+rVV10's value. RPBE, without dispersion, has the opposite sign to r²SCAN+rVV10."}, {"quantity": "energy to take up the last ligand from another reagent", "definition": "[the surface with 2 C₂H₅ on its Ga atom and 2 F fewer] + Zn(C₂H₅)₂ → [the surface with 3 C₂H₅ on its Ga atom and 3 F fewer] + ZnF(C₂H₅)", "eV": {"r²SCAN+rVV10": 0.56, "HSE06-D3(BJ)": 0.53, "rev-vdW-DF2": 0.39, "RPBE": 0.84, "ωB97M-V": 0.53}, "agreement": "The 4 methods with dispersion agree on the sign, and span 0.17 eV, or 30% of r²SCAN+rVV10's value. RPBE, without dispersion, has the same sign as r²SCAN+rVV10."}, {"quantity": "energy of the whole removal from this site by that reagent", "definition": "[the starting surface] + 3 Zn(C₂H₅)₂ → [the surface without its Ga atom and 3 F] + Ga(C₂H₅)₃ + 3 ZnF(C₂H₅)", "eV": {"r²SCAN+rVV10": 2.25, "HSE06-D3(BJ)": 1.72, "rev-vdW-DF2": 1.34, "RPBE": 0.26, "ωB97M-V": 2.01}, "agreement": "The 4 methods with dispersion agree on the sign, and span 0.91 eV, or 40% of r²SCAN+rVV10's value. RPBE, without dispersion, has the same sign as r²SCAN+rVV10."}], "notes": ["With 2 C₂H₅, the Ga atom has moved 2.1 Å from its site.", "In the search for the surface with 3 C₂H₅ on its Ga atom and 3 F fewer, the learned potential met a form 1.44 eV below its own lowest, in which a ligand broke up or bonded to another atom than a metal's, and which DFT didn't calculate (DFT met a form 0.30 eV lower in which a ligand was no longer bonded to the reacting atom). That form was passed over, so the state may be metastable.", "With 3 C₂H₅, the Ga atom has moved 2.2 Å from its site, and is already partly removed.", "With 3 C₂H₅, a ligand is mainly bonded to a neighbouring Ga atom."], "states": {"about": "All of these are r²SCAN+rVV10's, unless a key names another method. An atom's number is its place in the cell, and a bonded neighbour is any atom within about 1.3 times the sum of the covalent radii. A slab's gap and edges are those of the whole thin slab at its k-points, surface states and underside included, so they aren't the material's own. Where a molecule has no bound empty level, its LUMO is a state of its box. The dipole is the whole cell's, and is positive where its positive end is on top. Numbers differ from state to state. Positions are those of the reacting atom, its ligands and their bonded neighbours, or of the atoms around a vacancy, with the vacuum along +z.", "each": [{"state": "the starting surface", "formula": "Ga₄₉F₁₄₇", "bonded_neighbours_Å": {"Ga193": "F195 1.72, F194 1.91, F196 1.93, F177 1.97, F184 1.98, F172 2.29"}, "bonds_that_tie_it_to_the_surface_Å": {"Ga193": [1.91, 1.93, 1.97, 1.98, 2.29]}, "bader_charges_e": {"Ga193": 2.18}, "gap_eV": {"r²SCAN+rVV10": 4.47, "HSE06-D3(BJ)": 6.02}, "band_edges_from_the_vacuum_eV": {"r²SCAN+rVV10": {"highest_filled": -10.18, "lowest_empty": -5.71}, "HSE06-D3(BJ)": {"highest_filled": -11.37, "lowest_empty": -5.35}}, "dipole_e_Å": 0.08, "positions_Å": "F172 0.56 9.53 14.96; F177 -1.67 8.30 16.71; F184 1.10 10.98 16.79; Ga193 -0.15 9.48 17.13; F194 -1.40 10.79 16.54; F195 -0.20 9.50 18.85; F196 1.08 8.05 16.71"}, {"state": "the surface with 2 C₂H₅ on its Ga atom and 2 F fewer", "formula": "Ga₄₉C₄H₁₀F₁₄₅", "other_starts_relaxed_by_dft_lie_higher_by_eV": [0.01, 0.06], "bonded_neighbours_Å": {"Ga192": "C195 1.94, C202 1.94, F194 1.99, F96 2.05"}, "bonds_that_tie_it_to_the_surface_Å": {"Ga192": [1.99, 2.05]}, "ligands'_bonds_to_metal_atoms_Å": ["C₂H₅: C195–Ga192 1.94", "C₂H₅: C202–Ga192 1.94"], "rise_from_its_starting_place_Å": 0.98, "bader_charges_e": {"Ga192": 1.48, "C195": -0.36, "C202": -0.35, "sum over the ligands": -0.61}, "gap_eV": {"r²SCAN+rVV10": 1.85, "HSE06-D3(BJ)": 2.78}, "dipole_e_Å": 0.82}, {"state": "the surface with 3 C₂H₅ on its Ga atom and 3 F fewer", "formula": "Ga₄₉C₆H₁₅F₁₄₄", "other_starts_relaxed_by_dft_lie_higher_by_eV": [0.06, 1.33], "bonded_neighbours_Å": {"Ga192": "C201 1.94, C194 1.95, F183 2.00"}, "bonds_that_tie_it_to_the_surface_Å": {"Ga192": [2.0]}, "ligands'_bonds_to_metal_atoms_Å": ["C₂H₅: C194–Ga192 1.95", "C₂H₅: C201–Ga192 1.94", "C₂H₅: C208–Ga29 1.99, C208–Ga192 2.57"], "rise_from_its_starting_place_Å": 1.31, "bader_charges_e": {"Ga192": 1.38, "C194": -0.36, "C201": -0.36, "C208": -0.4, "sum over the ligands": -0.89}, "gap_eV": {"r²SCAN+rVV10": 2.54, "HSE06-D3(BJ)": 3.48}, "band_edges_from_the_vacuum_eV": {"r²SCAN+rVV10": {"highest_filled": -7.1, "lowest_empty": -4.56}, "HSE06-D3(BJ)": {"highest_filled": -7.67, "lowest_empty": -4.19}}, "dipole_e_Å": 1.35, "positions_Å": "Ga29 -2.03 11.22 15.09; F183 1.38 11.80 16.75; Ga192 0.61 11.06 18.44; C194 1.33 9.26 18.56; C195 0.32 8.11 18.59; H196 1.93 9.26 19.48; H197 2.05 9.15 17.74; H198 0.83 7.15 18.61; H199 -0.34 8.11 17.72; H200 -0.32 8.16 19.47; C201 0.29 12.65 19.52; C202 -0.20 13.89 18.77; H203 1.25 12.84 20.01; H204 -0.41 12.37 20.31; H205 0.49 14.18 17.98; H206 -0.29 14.74 19.45; H207 -1.18 13.75 18.32; C208 -1.51 11.05 17.01; C209 -2.68 11.09 17.99; H210 -0.94 10.11 17.06; H211 -0.90 11.95 17.09; H212 -3.30 11.97 17.82; H213 -2.35 11.12 19.03; H214 -3.31 10.21 17.87"}, {"state": "C₂H₆", "formula": "C₂H₆", "bonded_neighbours_Å": {"H1": "C2 1.09"}, "bader_charges_e": {"H1": -0.02, "C2": 0.06}}, {"state": "HF", "formula": "HF", "bonded_neighbours_Å": {"H1": "F2 0.92"}, "bader_charges_e": {"H1": 0.72, "F2": -0.72}}, {"state": "the surface without its Ga atom and 3 F", "formula": "Ga₄₈F₁₄₄", "other_starts_relaxed_by_dft_lie_higher_by_eV": [0.28, 0.46], "bonded_neighbours_Å": {"F172": "Ga44 1.84, Ga48 1.94", "F184": "Ga48 1.74", "F177": "Ga15 1.74", "Ga44": "F173 1.83, F96 1.84, F172 1.84, F171 1.85, F175 1.85", "Ga29": "F78 1.83, F135 1.84, F116 1.84, F77 1.85, F97 1.85"}, "gap_eV": {"r²SCAN+rVV10": 4.49, "HSE06-D3(BJ)": 6.03}, "dipole_e_Å": 0.01, "positions_Å": "Ga29 -2.14 11.32 14.68; Ga44 1.17 7.77 14.68; F172 1.01 9.45 15.44; F177 -2.69 8.33 16.70; F184 1.10 11.87 16.70"}, {"state": "Ga(C₂H₅)₃", "formula": "GaC₆H₁₅", "other_starts_relaxed_by_dft_lie_higher_by_eV": [0.03], "bonded_neighbours_Å": {"Ga1": "C2 1.97, C16 1.97, C9 1.97"}, "bader_charges_e": {"Ga1": 1.26, "C2": -0.36, "C9": -0.36, "C16": -0.36}, "homo_lumo_gap_eV": {"r²SCAN+rVV10": 4.8, "HSE06-D3(BJ)": 5.54}, "positions_Å": "Ga1 9.76 9.55 7.82; C2 10.83 11.03 7.08; C3 12.34 10.83 7.14; H4 10.54 11.95 7.61; H5 10.50 11.19 6.05; H6 12.65 9.94 6.59; H7 12.69 10.71 8.17; H8 12.89 11.68 6.72; C9 7.79 9.67 7.82; C10 7.21 10.95 7.22; H11 7.45 9.55 8.86; H12 7.40 8.79 7.30; H13 7.51 11.07 6.17; H14 7.56 11.84 7.75; H15 6.12 10.97 7.24; C16 10.66 7.96 8.55; C17 9.72 6.90 9.14; H18 11.38 8.30 9.30; H19 11.27 7.53 7.75; H20 9.02 6.53 8.39; H21 9.13 7.29 9.96; H22 10.27 6.03 9.52"}, {"state": "GaF₃", "formula": "GaF₃", "bonded_neighbours_Å": {"Ga1": "F4 1.72, F2 1.72, F3 1.72"}, "bader_charges_e": {"Ga1": 2.07, "F4": -0.69}}, {"state": "(Ga(C₂H₅)₃)₂", "formula": "Ga₂C₁₂H₃₀", "other_starts_relaxed_by_dft_lie_higher_by_eV": [0.01], "bonded_neighbours_Å": {"Ga1": "C9 1.97, C2 1.97, C16 2.04, Ga23 2.71", "Ga23": "C38 1.97, C31 1.98, C24 2.04, Ga1 2.71"}, "bader_charges_e": {"Ga1": 1.25, "Ga23": 1.25, "C38": -0.34}}, {"state": "Zn(C₂H₅)₂", "formula": "ZnC₄H₁₀", "bonded_neighbours_Å": {"Zn1": "C2 1.93, C9 1.93"}, "bader_charges_e": {"Zn1": 0.78, "C9": -0.31}}, {"state": "ZnF(C₂H₅)", "formula": "ZnC₂H₅F", "bonded_neighbours_Å": {"Zn1": "F2 1.74, C3 1.90"}, "bader_charges_e": {"Zn1": 0.99, "F2": -0.72, "C3": -0.27}}]}, "run_times": ["r²SCAN+rVV10 relaxation in our DFT code, with the learned potential PET-MAD choosing the steps, 14 runs (192 to 214 atoms): 109 to 1,308 s each on 16 vCPUs (AMD EPYC, Intel Xeon).", "r²SCAN+rVV10 single point in our DFT code, with a search for lower electronic states, 14 runs (192 to 214 atoms): 132 to 609 s each on 16 vCPUs (AMD EPYC, AMD EPYC 9755, Intel Xeon).", "search for low forms with the learned potential PET-MAD and D3(BJ), 10 runs (192 to 214 atoms): 1,779 to 6,433 s each on 16 vCPUs (AMD EPYC, Intel Xeon).", "rev-vdW-DF2 single point in our DFT code, with a search for lower electronic states, 5 runs (192 to 214 atoms): 103 to 211 s each on 16 vCPUs (AMD EPYC, Intel Xeon).", "RPBE single point in our DFT code, with a search for lower electronic states, 5 runs (192 to 214 atoms): 83 to 266 s each on 16 vCPUs (AMD EPYC, Intel Xeon).", "HSE06-D3(BJ) single point in our DFT code, with a search for lower electronic states, 3 runs (192 to 196 atoms): 747 to 936 s each on 16 vCPUs (Intel Xeon).", "a run of our DFT code that needed more memory, 3 runs (192 to 196 atoms): 757 to 2,303 s each on 16 vCPUs (AMD EPYC, Intel Xeon).", "ωB97M-V single point in our DFT code, with a search for lower electronic states, 3 runs (192 to 196 atoms): 1,040 to 5,273 s each on 32 vCPUs (AMD EPYC, Intel Xeon).", "HSE06-D3(BJ) single point in our DFT code, with a search for lower electronic states, 2 runs (208 to 214 atoms): 26 to 29 s each on one H100.", "ωB97M-V single point in our DFT code, with a search for lower electronic states, 2 runs (208 to 214 atoms): 76 s each on one H100.", "search for a molecule's low forms with the learned potential OrbMol-v2, 7 runs (2 to 43 atoms): 11 to 289 s each on 8 vCPUs (AMD EPYC, Intel Xeon).", "r²SCAN+rVV10 relaxation of a molecule in our DFT code, with the learned potential OrbMol-v2 choosing the steps, 9 runs (2 to 44 atoms): 12 to 206 s each on 16 vCPUs (AMD EPYC).", "r²SCAN+rVV10 single point of a molecule in our DFT code, with a search for lower electronic states, 6 runs (2 to 22 atoms): 29 to 65 s each on 8 vCPUs (AMD EPYC).", "rev-vdW-DF2 single point of a molecule in our DFT code, with a search for lower electronic states, 6 runs (2 to 22 atoms): 18 to 175 s each on 8 vCPUs (AMD EPYC, Intel Xeon).", "RPBE single point of a molecule in our DFT code, with a search for lower electronic states, 6 runs (2 to 22 atoms): 9 to 47 s each on 8 vCPUs (AMD EPYC).", "HSE06-D3(BJ) single point of a molecule in our DFT code, with a search for lower electronic states, 3 runs (2 to 8 atoms): 19 to 24 s each on 8 vCPUs (AMD EPYC).", "ωB97M-V single point of a molecule in our DFT code, with a search for lower electronic states, 3 runs (2 to 8 atoms): 61 to 66 s each on 8 vCPUs (AMD EPYC).", "r²SCAN+rVV10 single point of a molecule in our DFT code, with a search for lower electronic states, 3 runs (22 to 44 atoms): 64 to 170 s each on 16 vCPUs (AMD EPYC, Intel Xeon).", "HSE06-D3(BJ) single point of a molecule in our DFT code, with a search for lower electronic states, 2 runs (22 to 44 atoms): 89 to 397 s each on 16 vCPUs (Intel Xeon).", "ωB97M-V single point of a molecule in our DFT code, with a search for lower electronic states, 2 runs (22 to 44 atoms): 149 to 316 s each on 16 vCPUs (AMD EPYC, Intel Xeon).", "rev-vdW-DF2 single point of a molecule in our DFT code, with a search for lower electronic states (44 atoms): 44 s on 16 vCPUs (AMD EPYC).", "RPBE single point of a molecule in our DFT code, with a search for lower electronic states (44 atoms): 40 s on 16 vCPUs (AMD EPYC).", "HSE06-D3(BJ) single point of a molecule in our DFT code, with a search for lower electronic states, 2 runs (9 to 15 atoms): 10 to 13 s each on one H200.", "ωB97M-V single point of a molecule in our DFT code, with a search for lower electronic states, 2 runs (9 to 15 atoms): 15 to 20 s each on one H200.", "r²SCAN+rVV10 single point of the bulk crystal in our DFT code, with a search for lower electronic states (8 atoms): 5 s on 16 vCPUs (AMD EPYC).", "rev-vdW-DF2 single point of the bulk crystal in our DFT code, with a search for lower electronic states (8 atoms): 5 s on 16 vCPUs (AMD EPYC).", "RPBE single point of the bulk crystal in our DFT code, with a search for lower electronic states (8 atoms): 4 s on 16 vCPUs (AMD EPYC).", "HSE06-D3(BJ) single point of the bulk crystal in our DFT code, with a search for lower electronic states (8 atoms): 56 s on 16 vCPUs (AMD EPYC).", "ωB97M-V single point of the bulk crystal in our DFT code, with a search for lower electronic states (8 atoms): 18 s on one H200."]}